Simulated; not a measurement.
{"formula": "WSeS", "space_group": "P-3m1", "property": "point defect", "of": {"defect": "W vacancy"}, "method": {"name": "r²SCAN+rVV10 supercell at one k-point, searched from several starting structures in PBEsol, corrected for its size, and set against HSE06's band edges", "program": "VASP 6.6.1, with our DFT code for the band edges and the permittivity, and pydefect 0.10.1 for the correction", "known_error": "This sort of defect wasn't checked systematically, but donors' levels deeper than 0.1 eV were 0.4 eV from measured ones on average, and anion vacancies' 0.6 eV; formation energies were 0.5 eV off for Schottky and Frenkel pairs, nearly all in halides, and a like calculation of neutral oxygen vacancies was 0.8 eV off."}, "notes": ["Charges from +2 to −4 were calculated, in a supercell of 54 atoms whose images lie 9.7 Å apart. There, at one mean-value k-point, away from Γ, VASP relaxed 50 defect structures with PBEsol, and then, with r²SCAN+rVV10, the best at each charge that the defect held. A relaxation stops, often at its first step in the second functional, once it is predicted to gain under 4 meV more in the first or 8 meV in the second, and that gain is counted. One that runs out of steps may have up to 50 meV left. The size correction (after Kumagai and Oba) uses a static permittivity of 5.9 to 14.1 by axis."], "caution": "Some of these results are doubtful; see the notes after them.", "structure": {"cell": {"a": 3.234, "c": 12.83}, "sites": [["W", "2d", "1/3", "2/3", 0.2402], ["Se", "2d", "1/3", "2/3", 0.6274], ["S", "2d", "1/3", "2/3", 0.879]], "relaxed_in": "r²SCAN+rVV10", "starting_structure": "a calculated one from the Materials Project"}, "values": {"host_band_gap_eV": 1.39, "stable_charges": [0, -1, -2, -3], "transition_levels": [{"charges": "0/-1", "above_valence_band_eV": 0.44, "below_conduction_band_eV": 0.95}, {"charges": "-1/-2", "above_valence_band_eV": 0.94, "below_conduction_band_eV": 0.45}, {"charges": "-2/-3", "above_valence_band_eV": 1.39, "below_conduction_band_eV": 0.0}], "formation_energy_with_fermi_level_at_valence_band_top_eV": {"+2": 4.89, "+1": 4.09, "0": 4.02, "-1": 4.46, "-2": 5.41, "-3": 6.79, "-4": 8.38}, "formation_energy_with_fermi_level_in_mid_gap_eV": 3.77, "growth_for_these_energies": {"favours_the_defect": "most", "chemical_potentials_from_elements_at_0_K_eV": {"W": -1.84}, "in_equilibrium_with": ["the phases into which the crystal would decompose, in its place", "elemental Se", "solid WSe₂ from the Materials Project"]}, "opposite_growth": {"chemical_potentials_from_elements_at_0_K_eV": {"W": 0.0}, "in_equilibrium_with": ["the phases into which the crystal would decompose, in its place", "elemental W"], "adds_to_formation_energy_eV": 1.84}, "unpaired_electrons": {"0": 0, "-1": 1, "-2": 0, "-3": 1}, "capture_of_a_carrier": {"charge_before": -2, "captures": "hole", "zero_phonon_line_eV": 0.94, "relaxation_energy_eV": 0.1, "mean_phonon_energy_meV": 20, "huang_rhys_factor": null, "classical_barrier_to_nonradiative_capture_eV": 1.66, "emission_peak_if_radiative_eV": 0.84, "emission_width_at_300_K_eV": 0.18}}, "ground_state": {"method": "r²SCAN+rVV10", "program": "our DFT code", "energy_above_hull_meV_per_atom": 11, "magnetic_order": "none"}, "notes_on_the_results": {"notes": ["Aligned by the mean electrostatic potential, HSE06's valence-band top lies 0.21 eV below r²SCAN+rVV10's, and its conduction-band bottom 0.19 eV above r²SCAN+rVV10's, whose gap is 0.99 eV with the supercell's settings. These values leave out spin–orbit coupling, which narrows the ground state's gap by 0.05 eV. Unless it is said below, a deep level stays put while those edges move, so its depth changes by that edge's shift.", "No positive state was found to be stable in the gap (though the crossing (+1/0) lies only 0.07 eV inside the valence band).", "At a charge of −3, with one unpaired electron and 54% of the atoms' spin on two W, its 3 nearest S (at first 2.41 Å away) move by under 0.05 Å on average, and its 3 nearest Se (at first 2.52 Å away) move by up to 0.1 Å outwards and 0.1 Å inwards. At a charge of −2, its 3 nearest S (at first 2.41 Å away) move by under 0.05 Å on average, and its 3 nearest Se (at first 2.52 Å away) move by up to 0.1 Å outwards and 0.3 Å inwards. At a charge of −1, with one unpaired electron and 61% of the atoms' spin on three W, its 3 nearest S (at first 2.41 Å away) move by up to 0.1 Å outwards and 0.1 Å inwards, and its 3 nearest Se (at first 2.52 Å away) move by up to 0.1 Å outwards and 0.3 Å inwards. At a charge of 0, its 3 nearest S (at first 2.41 Å away) move by up to 0.2 Å outwards and 0.1 Å inwards, and its 3 nearest Se (at first 2.52 Å away) move by up to 0.1 Å outwards and 0.3 Å inwards.", "These energies put the crystal 11 meV per atom above its competing phases of other formulas, which is within the functional's error, so it is taken as level with them, which narrows the chemical potentials' range or fixes them.", "At a charge of −2 the defect can capture a hole from the valence-band top, which frees 0.94 eV. The atoms then move, by 7.4 amu^½ Å in mass-weighted distance, and give 0.10 eV to phonons, so the emission peaks at 0.84 eV. By the forces that set off that motion, the phonons' mean energy is 20 meV, and so the Huang–Rhys factor is 5.2. That makes the band 0.11 eV wide at half its height in the cold, and 0.18 eV at 300 K. The two states' parabolas cross 1.7 eV up, which is the classical barrier to capture without light. Any error in HSE06's gap passes into these energies. Stiff modes rule the phonons' mean energy, and far softer ones the atoms' motion, so that Huang–Rhys factor can't be trusted. In our tests in GaN, this method's emission peaks were 0.15 to 0.9 eV too low.", "At a charge of −2 or above, the vacancy's holes can bond the anions around it in many ways. So further starting structures brought those anions together, or moved one towards the empty site. The most promising new structures, if any, were also relaxed in r²SCAN+rVV10, and count where it finds them clearly lower. A still lower one isn't ruled out. That near the conduction-band bottom, and at so high a charge, (−2/−3) may not lie in the gap at all, given the error of the correction for the cell's size. Not every starting structure settled in the search for a distortion that traps a hole at a charge of −4, so a lower state at a charge of −3 may have been missed.", "At a charge of +2 and −4, where it isn't stable, the last carriers may be the band's own, which only so small a cell holds near the defect. The size correction reaches 2.6 eV, so the energy at a charge of −3 and −4 is less sure. The level (−2/−3) lies inside r²SCAN's own conduction band, and would leave the gap if it moved with that edge to HSE06's.", "The remaining notes are on the crystal's structure and ground state.", "Only estimates put some other structures of this formula higher, so one may still be lower. They rest on stored DFT results in VASP's r²SCAN+rVV10, shifted by a fit to the scale of our DFT code's r²SCAN+rVV10. Only the shift depends on structures that a learned potential relaxed.", "At its size, the gap in r²SCAN+rVV10 is typically 20 to 40% too narrow, by our tests, and can be under half the real one."]}, "run_times": {"this_property": ["Our DFT code, r²SCAN single point, 2 runs (6 atoms): 6 s (98 k-points) and 8 s (432 k-points) on 4 vCPUs (AMD EPYC).", "Our DFT code, r²SCAN single point with band energies, 4 runs (6 atoms): from 5 s (225 k-points, bands at 4 k-points) to 11 s (98 k-points, bands at 96 k-points) on 4 vCPUs (AMD EPYC), summing to 30 s.", "Our DFT code, HSE06 single point with band energies (6 atoms, 225 k-points, bands at 4 k-points): 71 s on 16 vCPUs (Intel Xeon).", "Our DFT code, r²SCAN DFPT Γ-point phonons, permittivity and Born charges with their ground state (6 atoms, 225 k-points, further k-points of its own for the field's response): 32 s on 4 vCPUs (AMD EPYC 9R45).", "pydefect, finite-size charge corrections, 53 runs: 2 to 4 s each on 4 vCPUs, summing to 2.5 min.", "Its runs, timed or not, include those on the perfect crystal, and any on an element, but not those behind its hull of competing phases."]}}